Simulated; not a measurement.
{"material": "Cu(001) on NiSi(111) (MnP structure)", "family": "metal films on silicides and a germanide", "design": {"metal": "Cu(001)", "substrate": "NiSi(111)"}, "interface": "Cu(001) on NiSi(111) (MnP structure)", "metal_structure": "fcc", "model": "A clean film on a clean face, at 0 K. It is strained to a common cell with at least six of its atoms to a layer, and never to a smaller one or a multiple of that, even where the two lattices match, so it usually meets the face at many different sites. The work of adhesion is the work to part them, or twice the metal's surface energy if that is less. The contact angle follows from it by the Young–Dupré equation.", "method": "r²SCAN+rVV10 with PAW at 450 eV, in the DFT code. The learned potential PET-MAD searched for the face's reconstruction and the film's placing, and DFT relaxed the lowest that it found, with the ceramic's lower half held and the film's outer layers rigid. There is no dipole correction. Each material's crystal and surface energy, and an insulator's band edges, were calculated once beforehand, and aren't among this design's timed runs.", "check_against_measurements": {"summary": "No measurement of wetting was found for these crystals, so the values are unchecked. On insulating oxides and halides, the same method's changes were 0.73 J/m² off, against 0.84 for predicting none.", "properties": {}}, "work_of_adhesion_J_per_m2": 3.09, "work_to_part_J_per_m2": 3.09, "work_to_part_before_sides_relax_J_per_m2": 3.53, "work_to_part_by_PET_MAD_J_per_m2": 2.6, "given_back_as_sides_relax_J_per_m2": {"film": 0.3, "ceramic": 0.13}, "contact_angle_degrees": 58, "metal_surface_energy_J_per_m2": 2.02, "ceramic_surface_energy_mean_of_both_faces_J_per_m2": 2.08, "first_layer_above_highest_ceramic_atom_angstrom": 1.56, "first_layer_to_nearest_ceramic_atom": {"Cu–Ni": {"least_angstrom": 2.22, "mean_angstrom": 2.54, "film_atoms": 12, "film_atoms_near_the_least": 9, "near_means_within_angstrom": 0.35}, "Cu–Si": {"least_angstrom": 2.34, "mean_angstrom": 2.46, "film_atoms": 12, "film_atoms_near_the_least": 12, "near_means_within_angstrom": 0.35}}, "in_the_top_angstrom_of_a_cell_of_the_bare_face": "3 Ni and 4 Si", "area_angstrom2": 75.8, "film_principal_strains": [0.0296, -0.0325], "angle_as_laid_between_film_shortest_in_plane_bond_and_face_shortest_repeat_degrees": 38.1, "k_mesh": [4, 3, 1], "crystals": ["NiSi is indexed in Pnma, with a = 5.106 Å, b = 3.337 Å, c = 5.549 Å, as DFT relaxed it. It started from the Crystallography Open Database's entry 2300558, which PET-MAD relaxed first."], "structure_relaxed_by_PET_MAD": {"cell_angstrom": [[4.275, 6.212, 0.0], [-7.925, 6.212, 0.0], [0.0, 0.0, 26.927]], "elements": ["Ni", "Ni", "Si", "Si", "Ni", "Ni", "Si", "Si", "Si", "Si", "Ni", "Ni", "Si", "Si", "Ni", "Ni", "Ni", "Ni", "Si", "Si", "Ni", "Ni", "Si", "Si", "Si", "Si", "Ni", "Ni", "Si", "Si", "Ni", "Ni", "Ni", "Ni", "Si", "Si", "Ni", "Ni", "Si", "Si", "Si", "Si", "Ni", "Ni", "Si", "Si", "Ni", "Ni", "Ni", "Ni", "Si", "Si", "Ni", "Ni", "Si", "Si", "Si", "Si", "Ni", "Ni", "Si", "Si", "Ni", "Ni", "Cu", "Cu", "Cu", "Cu", "Cu", "Cu", "Cu", "Cu", "Cu", "Cu", "Cu", "Cu", "Cu", "Cu", "Cu", "Cu", "Cu", "Cu", "Cu", "Cu", "Cu", "Cu", "Cu", "Cu", "Cu", "Cu", "Cu", "Cu", "Cu", "Cu", "Cu", "Cu", "Cu", "Cu", "Cu", "Cu", "Cu", "Cu", "Cu", "Cu", "Cu", "Cu", "Cu", "Cu", "Cu", "Cu", "Cu", "Cu"], "positions_angstrom": [[-5.387, 9.646, 5.5], [-3.562, 3.434, 5.5], [0.375, 2.966, 5.784], [-1.45, 9.179, 5.784], [-1.313, 4.543, 6.157], [-3.138, 10.755, 6.157], [0.251, 6.2, 6.136], [-5.849, 6.2, 6.136], [2.616, 5.547, 6.048], [-3.484, 5.547, 6.048], [-0.099, 0.843, 6.418], [-1.924, 7.055, 6.418], [-3.733, 8.477, 6.472], [-1.908, 2.265, 6.472], [-5.943, 8.16, 7.347], [0.157, 8.16, 7.347], [1.037, 4.431, 7.529], [-5.063, 4.431, 7.529], [-3.025, 10.318, 8.31], [-1.2, 4.106, 8.31], [3.174, 5.622, 8.47], [-2.926, 5.622, 8.47], [0.301, 1.17, 8.656], [-1.525, 7.382, 8.656], [-5.173, 6.4, 8.691], [0.927, 6.4, 8.691], [-3.765, 8.162, 8.837], [-1.939, 1.95, 8.837], [-5.483, 9.692, 9.061], [-3.658, 3.48, 9.061], [0.202, 3.158, 9.784], [-1.623, 9.371, 9.784], [-0.777, 5.624, 10.074], [-6.885, 5.642, 10.082], [3.085, 5.325, 10.786], [-3.009, 5.302, 10.788], [-4.726, 6.848, 10.974], [1.372, 6.866, 10.965], [-3.326, 8.618, 11.15], [-1.494, 2.433, 11.154], [0.988, 1.45, 11.17], [-0.882, 7.628, 11.144], [-5.547, 9.399, 11.368], [-3.746, 3.162, 11.366], [0.618, 4.669, 11.572], [-5.491, 4.671, 11.56], [-3.486, 10.552, 12.396], [-1.647, 4.36, 12.41], [-2.554, 6.851, 12.473], [-0.68, 0.693, 12.432], [-4.798, 6.599, 13.276], [1.274, 6.597, 13.236], [-6.508, 8.05, 13.474], [-0.467, 7.992, 13.384], [-5.021, 9.687, 13.982], [-3.179, 3.271, 13.824], [-2.663, 8.729, 13.766], [-0.761, 2.579, 13.822], [0.683, 4.351, 13.816], [-5.46, 4.245, 13.773], [-1.076, 5.915, 14.181], [-7.098, 5.87, 14.011], [2.884, 5.719, 14.372], [-3.308, 5.429, 14.32], [-7.454, 16.243, 16.055], [-5.69, 14.404, 15.734], [-3.556, 13.007, 16.044], [-9.211, 18.037, 15.888], [-8.883, 14.208, 15.859], [-7.084, 12.314, 15.842], [-4.97, 10.804, 16.292], [-10.691, 15.962, 15.924], [-5.946, 18.362, 16.283], [-4.306, 16.516, 15.938], [-2.212, 15.119, 15.88], [-7.839, 20.162, 15.515], [-7.756, 18.084, 17.85], [-5.792, 16.428, 17.874], [-3.891, 14.812, 17.773], [-1.796, 13.398, 17.769], [-9.139, 15.988, 17.828], [-7.213, 14.372, 17.761], [-5.337, 12.767, 17.766], [-3.175, 11.308, 17.851], [-10.569, 13.969, 17.8], [-8.55, 12.325, 17.888], [-6.764, 10.643, 17.829], [-4.631, 9.124, 17.853], [-7.482, 16.194, 19.647], [-5.501, 14.641, 19.647], [-3.52, 13.088, 19.647], [-9.463, 17.747, 19.647], [-8.907, 14.123, 19.647], [-6.926, 12.57, 19.647], [-4.944, 11.017, 19.647], [-10.888, 15.676, 19.647], [-6.057, 18.265, 19.647], [-4.076, 16.712, 19.647], [-2.095, 15.158, 19.647], [-8.039, 19.818, 19.647], [-7.76, 18.006, 21.427], [-5.779, 16.453, 21.427], [-3.798, 14.9, 21.427], [-1.816, 13.347, 21.427], [-9.185, 15.935, 21.427], [-7.204, 14.382, 21.427], [-5.223, 12.829, 21.427], [-3.241, 11.276, 21.427], [-10.61, 13.864, 21.427], [-8.629, 12.311, 21.427], [-6.648, 10.758, 21.427], [-4.666, 9.205, 21.427]]}, "structure_relaxed_by_DFT": {"cell_angstrom": [[4.275, 6.212, 0.0], [-7.925, 6.212, 0.0], [0.0, 0.0, 26.927]], "elements": ["Ni", "Ni", "Si", "Si", "Ni", "Ni", "Si", "Si", "Si", "Si", "Ni", "Ni", "Si", "Si", "Ni", "Ni", "Ni", "Ni", "Si", "Si", "Ni", "Ni", "Si", "Si", "Si", "Si", "Ni", "Ni", "Si", "Si", "Ni", "Ni", "Ni", "Ni", "Si", "Si", "Ni", "Ni", "Si", "Si", "Si", "Si", "Ni", "Ni", "Si", "Si", "Ni", "Ni", "Ni", "Ni", "Si", "Si", "Ni", "Ni", "Si", "Si", "Si", "Si", "Ni", "Ni", "Si", "Si", "Ni", "Ni", "Cu", "Cu", "Cu", "Cu", "Cu", "Cu", "Cu", "Cu", "Cu", "Cu", "Cu", "Cu", "Cu", "Cu", "Cu", "Cu", "Cu", "Cu", "Cu", "Cu", "Cu", "Cu", "Cu", "Cu", "Cu", "Cu", "Cu", "Cu", "Cu", "Cu", "Cu", "Cu", "Cu", "Cu", "Cu", "Cu", "Cu", "Cu", "Cu", "Cu", "Cu", "Cu", "Cu", "Cu", "Cu", "Cu", "Cu", "Cu"], "positions_angstrom": [[-5.387, 9.646, 5.5], [-3.562, 3.434, 5.5], [0.375, 2.966, 5.784], [-1.45, 9.179, 5.784], [-1.313, 4.543, 6.157], [-3.138, 10.755, 6.157], [0.251, 6.2, 6.136], [-5.849, 6.2, 6.136], [2.616, 5.547, 6.048], [-3.484, 5.547, 6.048], [-0.099, 0.843, 6.418], [-1.924, 7.055, 6.418], [-3.733, 8.477, 6.472], [-1.908, 2.265, 6.472], [-5.943, 8.16, 7.347], [0.157, 8.16, 7.347], [1.037, 4.431, 7.529], [-5.063, 4.431, 7.529], [-3.025, 10.318, 8.31], [-1.2, 4.106, 8.31], [3.174, 5.622, 8.47], [-2.926, 5.622, 8.47], [0.301, 1.17, 8.656], [-1.525, 7.382, 8.656], [-5.173, 6.4, 8.691], [0.927, 6.4, 8.691], [-3.765, 8.162, 8.837], [-1.939, 1.95, 8.837], [-5.483, 9.692, 9.061], [-3.658, 3.48, 9.061], [0.202, 3.158, 9.784], [-1.623, 9.371, 9.784], [-0.768, 5.61, 10.058], [-6.872, 5.626, 10.069], [3.093, 5.312, 10.786], [-3.0, 5.29, 10.79], [-4.722, 6.837, 10.972], [1.379, 6.857, 10.959], [-3.32, 8.612, 11.15], [-1.486, 2.431, 11.153], [0.985, 1.435, 11.152], [-0.884, 7.612, 11.13], [-5.544, 9.386, 11.364], [-3.741, 3.147, 11.361], [0.62, 4.663, 11.562], [-5.486, 4.656, 11.55], [-3.484, 10.543, 12.399], [-1.639, 4.356, 12.415], [-2.554, 6.845, 12.461], [-0.69, 0.691, 12.418], [-4.811, 6.563, 13.267], [1.258, 6.565, 13.223], [-6.512, 8.039, 13.429], [-0.469, 7.98, 13.358], [-5.044, 9.683, 13.962], [-3.191, 3.26, 13.8], [-2.661, 8.722, 13.755], [-0.756, 2.562, 13.836], [0.666, 4.334, 13.79], [-5.468, 4.232, 13.744], [-1.081, 5.924, 14.171], [-7.106, 5.877, 13.988], [2.884, 5.7, 14.34], [-3.298, 5.407, 14.28], [-7.489, 16.242, 16.015], [-5.707, 14.404, 15.714], [-3.571, 12.997, 16.01], [-9.212, 18.057, 15.831], [-8.894, 14.188, 15.828], [-7.075, 12.311, 15.8], [-4.989, 10.791, 16.253], [-10.693, 15.979, 15.878], [-5.991, 18.364, 16.255], [-4.332, 16.534, 15.902], [-2.252, 15.122, 15.825], [-7.85, 20.178, 15.486], [-7.786, 18.078, 17.8], [-5.812, 16.423, 17.814], [-3.9, 14.816, 17.716], [-1.81, 13.405, 17.708], [-9.158, 15.975, 17.775], [-7.224, 14.367, 17.71], [-5.342, 12.768, 17.71], [-3.187, 11.304, 17.795], [-10.592, 13.968, 17.74], [-8.566, 12.323, 17.82], [-6.774, 10.641, 17.776], [-4.648, 9.12, 17.792], [-7.494, 16.189, 19.566], [-5.513, 14.636, 19.566], [-3.532, 13.083, 19.566], [-9.475, 17.742, 19.566], [-8.919, 14.119, 19.566], [-6.938, 12.566, 19.566], [-4.956, 11.012, 19.566], [-10.9, 15.672, 19.566], [-6.069, 18.26, 19.566], [-4.088, 16.707, 19.566], [-2.107, 15.154, 19.566], [-8.05, 19.813, 19.566], [-7.772, 18.001, 21.347], [-5.791, 16.448, 21.347], [-3.81, 14.895, 21.347], [-1.828, 13.342, 21.347], [-9.197, 15.93, 21.347], [-7.216, 14.378, 21.347], [-5.235, 12.824, 21.347], [-3.253, 11.271, 21.347], [-10.622, 13.86, 21.347], [-8.641, 12.307, 21.347], [-6.66, 10.754, 21.347], [-4.678, 9.201, 21.347]]}, "run_times": ["search of a film's placings with PET-MAD (112 atoms): 76 s on 16 vCPUs (AMD EPYC).", "r²SCAN+rVV10 relaxation of a slab, 5 runs (48 to 112 atoms): 87 to 853 s each on 16 vCPUs (AMD EPYC, Intel Xeon)."]}